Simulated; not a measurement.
{"formula": "Sc2V3Si4", "space_group": "P4_12_12", "property": "electric field gradients and quadrupole couplings", "method": {"name": "r²SCAN", "program": "dft", "known_error": "In our tests on 74 crystals, none a known magnet or with a U, 83 quadrupole couplings lay typically 10% from the measured ones, but small ones can be far off, and in four salts with nearly degenerate d orbitals Fe's Mössbauer splittings were mostly 1.6 to 3 times too large."}, "notes": ["The gradients are for atoms at rest. Vzz is the tensor's principal value of largest size. A coupling is the size of eQVzz/h, for the isotope's tabulated quadrupole moment Q (Stone, IAEA, INDC(NDS)-0833, 2021). A site's number counts its element's sites in the structure's order.", "The gradients are those of the magnetic state, whose order, uneven filling of the orbitals or slight distortion can give a site a gradient or an asymmetry that the structure's symmetry forbids. Where it makes a site's atoms differ, the largest is given. An NQR line leaves out the hyperfine field of that order, which would split it."], "caution": "Some of these results are doubtful; see the notes after them.", "structure": {"cell": {"a": 6.605, "c": 12.228}, "sites": [["Sc", "8b", 0.0021, 0.3376, 0.2196], ["V", "4a", 0.1689, 0.1689, 0], ["V", "8b", 0.0084, 0.8433, 0.1236], ["Si", "8b", 0.0408, 0.294, 0.8141], ["Si", "8b", 0.1297, 0.7965, 0.9303]], "relaxed_in": "r²SCAN", "starting_structure": "a calculated one from the Materials Project"}, "values": {"sites": {"Sc": {"Vzz_1e21_V_per_m2": -1.23, "asymmetry": 0.72, "isotope": "45Sc", "quadrupole_coupling_size_MHz": 6.56, "highest_NQR_line_MHz": 1.33}, "V1": {"Vzz_1e21_V_per_m2": 1.62, "asymmetry": 0.05, "Vzz_axis": "at 72° to its shortest bond (to Si)", "isotope": "51V", "quadrupole_coupling_size_MHz": 2.04, "highest_NQR_line_MHz": 0.437}, "V2": {"Vzz_1e21_V_per_m2": 2.13, "asymmetry": 0.52, "Vzz_axis": "at 38° to its shortest bond (to Si)", "isotope": "51V", "quadrupole_coupling_size_MHz": 2.67, "highest_NQR_line_MHz": 0.556}, "Si1": {"Vzz_1e21_V_per_m2": 2.08, "asymmetry": 0.67}, "Si2": {"Vzz_1e21_V_per_m2": -1.8, "asymmetry": 0.78}}}, "ground_state": {"method": "r²SCAN", "program": "dft", "energy_above_hull_meV_per_atom": 0, "magnetic_order": "ferrimagnetic", "kind_of_order_is_decided_in_this_method": false}, "notes_on_the_results": {"notes": ["By Löwdin's projections, V1's d orbitals hold 4.00 electrons, and dxy + dx²−y² − (dxz + dyz)/2 − dz² is 0.00, with z along the axis of Vzz; V2's d orbitals hold 4.11 electrons, and dxy + dx²−y² − (dxz + dyz)/2 − dz² is +0.06, with z along the axis of Vzz. These counts move charge from anions to cations, so they compare only between sites with like neighbours, and to about 0.03 electron. A positive imbalance makes Vzz more positive, but uneven p orbitals, which aren't counted, often outweigh it.", "At Sc, Si1 and Si2, a coarser mesh of k-points may change the gradient by up to a quarter, or by 0.04 × 10²¹ V/m² where it is small.", "The remaining notes are on the crystal's structure and ground state.", "The magnetic order is undecided, since the lowest states are too close to rank with confidence. DFT often gives a metal weak moments that the real one lacks, so this one's may not be real."]}, "run_times": {"this_property": ["r²SCAN single point with electric field gradients, 2 runs (36 atoms, spin-polarised): 4.2 min (192 k-points) and 4.8 min (100 k-points) on 16 vCPUs (AMD EPYC).", "r²SCAN single point (36 atoms, 192 k-points, spin-polarised): 6.3 min on 16 vCPUs (AMD EPYC).", "Together these used 4.1 vCPU-hours."]}}